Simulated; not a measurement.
{"title": "On HfF₄(-111), SiCl₂(CH₃)₂ hands one Cl to one Hf atom, and leaves with one of the surface's halogen atoms", "sort": "barrier of a ligand exchange", "process": "A model of a step in thermal atomic layer etching. Materials and reagents are varied systematically, so this pair needn't be a known or workable etch.", "equation": "F* + SiCl₂(CH₃)₂ → Cl* + SiFCl(CH₃)₂", "notation": "A star marks what is bound to the surface. Each gas is the one written molecule, though some would condense or form dimers, as those of Al and Ga do strongly.", "surface": "HfF₄(-111). The reacting atom is one of the top Hf atoms, chosen for its low coordination. It starts with 6 F as neighbours, of which 2 F are terminal. Only paths that hand the ligand to that atom were searched.", "series": [{"series": "On fluorides and fluorinated surfaces, SiCl₂(CH₃)₂ hands one Cl to a metal atom, and leaves with one of the surface's halogen atoms", "what_changes": "the surface", "here": "HfF₄(-111)"}, {"series": "On surfaces of HfF₄, SiCl₂(CH₃)₂ hands one Cl to a metal atom, and leaves with one of the surface's halogen atoms", "what_changes": "the face or the site", "here": "HfF₄(-111)"}, {"series": "On HfF₄(-111), a reagent hands one Cl to one Hf atom, and leaves with one of the surface's halogen atoms", "what_changes": "the reagent", "here": "SiCl₂(CH₃)₂"}, {"series": "On HfF₄(-111), a compound of Si hands one Cl to one Hf atom, and leaves with one of the surface's halogen atoms", "what_changes": "the ligands that stay", "here": "SiCl₂(CH₃)₂"}], "method": {"slab": "The slab was cut from the crystal, at r²SCAN+rVV10's lattice, as a stoichiometric and nonpolar one whose ending the learned potential PET-MAD chose. Both its sides were relaxed in r²SCAN+rVV10 before its lowest atoms were held. For this record DFT relaxed all but the 69 held atoms of the slab's 195 (Hf₃₉F₁₅₆), in a periodic cell of 12.51 by 15.25 Å at 111° (1.78 nm²) that is 32.5 Å high.", "dft": "Plane-wave PAW DFT, with a cutoff of 570 eV (around which the plane waves fade out), the Γ point alone, Gaussian smearing of 0.02 eV and a dipole correction. Each gas is one molecule in a box, at the same cutoff. Structures were converged on r²SCAN+rVV10's own forces, to 0.03 eV/Å unless a doubt says otherwise, by our optimiser, in which a learned potential only chooses the next point. Each energy is then a single point with a search for lower electronic states, magnetic ones included. The values in HSE06-D3(BJ), rev-vdW-DF2, RPBE and ωB97M-V are such single points on r²SCAN+rVV10's structures, and not those methods' own minima or saddles. RPBE has no dispersion term, so can put a state that dispersion binds, as it does a large adsorbed molecule, far too high. The values on a finer k-mesh are single points on the same structures.", "search": "Paths were searched with the potential PET-MAD (PET-MAD-S 1.6, learned from r²SCAN without spin), with D3(BJ) added. From 28 choices of reacting atoms it relaxed 224 poses with the bonds half made, tried to climb from 44 of them to saddles, and drove the bonds from 20 other starts, and found 37 paths, repeats included. The choices were of these sorts: Si goes to a terminal F of the same Hf atom; Si goes to a bridging F of the same Hf atom; Si goes to a terminal F that isn't bonded to that Hf atom; Si goes to a bridging F that isn't bonded to that Hf atom. 4 of the lowest paths were then tried in DFT. The record gives one that runs downhill from the gas if there is one, and otherwise the lowest, preferring those without side reactions. Each saddle has a negative curvature in DFT, and was followed down on both sides. A lower path, or another reaction altogether, may exist. Any barrier between the gas and the path's start wasn't searched for in DFT. Where a path's products lie above its saddle, it was ranked mostly by their energy in the potential. The potential also searched for deeper bound states, from about 30 starts in which the ligand had already passed.", "zero_point_terms": "They are harmonic, from the vibrations of 18 atoms at and around the reacting bonds, with all the others held.", "warnings": "The optimiser's points go through the program's interface for dynamics, which can warn of a trajectory's energy whenever the search jumps to an unrelated structure. A real change of electronic state at a given structure shows against its single point, and is then listed as a doubt."}, "known_errors": ["This sort missed our check against the temperatures at which chlorosilanes begin to exchange Cl for F on fluoride powders, which tests only an order. Over 14 cases, the path's highest point over the free reagent in r²SCAN+rVV10 put 16 of 22 like pairs (73%) in the measured order, where the mark was 75% and chance gives 50%. No other reagent or sort of surface was tested. Si(CH₃)₄, which doesn't react, lay above SiCl₄ on 5 of the 5 fluorides that have both values, where the mark was 5 of 6. No single step's measured barrier was found.", "A search with twice the effort and another seed led DFT to a highest saddle or a product over 0.1 eV lower in 8 of 28 repeated cases (by up to 1.19 eV), and to another sort of outcome in 3. On bare oxides alone, it found a lower one in 4 of 7. A finer k-mesh changed 14 cases' energies by 0.003 eV on average (0.4% of their mean size), and by at most 0.01.", "Molecules and crystals passed our check of the changes between like cases, against measured or tabulated enthalpies, which include the vibrations that these energies lack. r²SCAN+rVV10's mean errors, with their shares of the enthalpies' mean size, were 0.17 eV (5%) for 19 sublimations of halides, 0.10 eV (9%) for 13 gaseous dimers and adducts, 0.31 eV (33%) for 9 gas reactions that each exchange two to four F for Cl (half of it from InF₃ alone) and 0.33 eV (35%) for 4 reactions that form gaseous acetylacetonates. In the first two groups its values mostly lie above the enthalpies. On r²SCAN+rVV10's structures the four shares were 4, 8, 50 and 52% in HSE06-D3(BJ); 11, 10, 39 and 46% in rev-vdW-DF2; 43, 42, 41 and 53% in RPBE; 4, 5, 35 and 24% in ωB97M-V.", "Energies are electronic ones, extrapolated to no smearing, with no zero-point, thermal or entropy terms and no spin–orbit coupling. They hold for this slab and coverage, and the slab's size wasn't varied for this case."], "reacting_bonds": {"site_and_mechanism": "Si goes to a terminal F of the same Hf atom", "bonds_to_form": ["Cl198–Hf13", "Si196–F174"], "bonds_to_break": ["Si196–Cl198"], "bonds_free_to_break_or_stay": ["F174–Hf13"]}, "outcome": "One saddle was found on the path. Off this path, a larger rise is the leaving molecule's desorption (with any later settling of the surface), after the exchange, from the most strongly bound state that a separate search found.", "values": [{"quantity": "barrier", "definition": "The energy of the saddle less that of the path's start.", "eV": {"r²SCAN+rVV10": 0.51, "HSE06-D3(BJ)": 0.54, "rev-vdW-DF2": 0.51, "RPBE": 0.59, "ωB97M-V": 0.49, "r²SCAN+rVV10 on a finer k-mesh": 0.51}, "agreement": "The slab's 4 methods with dispersion span 0.05 eV, or 10% of r²SCAN+rVV10's value.", "zero_point_term_to_add_eV": {"r²SCAN+rVV10": 0.0}}, {"quantity": "saddle's energy from the gas", "definition": "The energy of the saddle less that of the reactants apart. It's negative where the saddle lies below the gas's level.", "eV": {"r²SCAN+rVV10": -0.15, "HSE06-D3(BJ)": -0.05, "rev-vdW-DF2": 0.12, "RPBE": 1.41, "ωB97M-V": -0.15, "r²SCAN+rVV10 on a finer k-mesh": -0.15}, "agreement": "The slab's 4 methods with dispersion disagree on the sign, and span 0.27 eV, or 180% of r²SCAN+rVV10's value. RPBE, without dispersion, has the opposite sign to r²SCAN+rVV10.", "zero_point_term_to_add_eV": {"r²SCAN+rVV10": 0.04}}, {"quantity": "reverse barrier", "definition": "The energy of the saddle less that of the path's end.", "eV": {"r²SCAN+rVV10": 0.44, "HSE06-D3(BJ)": 0.44, "rev-vdW-DF2": 0.38, "RPBE": 0.45, "ωB97M-V": 0.46, "r²SCAN+rVV10 on a finer k-mesh": 0.44}, "agreement": "The slab's 4 methods with dispersion span 0.08 eV, or 18% of r²SCAN+rVV10's value.", "zero_point_term_to_add_eV": {"r²SCAN+rVV10": -0.01}}, {"quantity": "largest rise", "definition": "Each method's own largest rise from one state to a later one, between the reactants and the products, among the path's states that it calculated. In r²SCAN+rVV10 it's from the path's start to the saddle.", "eV": {"r²SCAN+rVV10": 0.51, "HSE06-D3(BJ)": 0.54, "rev-vdW-DF2": 0.51, "RPBE": 1.41, "ωB97M-V": 0.49, "r²SCAN+rVV10 on a finer k-mesh": 0.51}, "agreement": "The slab's 4 methods with dispersion span 0.05 eV, or 10% of r²SCAN+rVV10's value.", "zero_point_term_to_add_eV": {"r²SCAN+rVV10": 0.0}}, {"quantity": "adsorption energy", "definition": "The energy of the path's start less that of the reactants apart. It's negative where the gas binds, before it reacts. Only places near the reacting sites were searched.", "eV": {"r²SCAN+rVV10": -0.66, "HSE06-D3(BJ)": -0.59, "rev-vdW-DF2": -0.39, "RPBE": 0.82, "ωB97M-V": -0.64, "r²SCAN+rVV10 on a finer k-mesh": -0.66}, "agreement": "The slab's 4 methods with dispersion agree on the sign, and span 0.27 eV, or 41% of r²SCAN+rVV10's value. RPBE, without dispersion, has the opposite sign to r²SCAN+rVV10.", "zero_point_term_to_add_eV": {"r²SCAN+rVV10": 0.04}}, {"quantity": "reaction energy", "definition": "The energy of the products apart less that of the reactants apart. It's negative where the step releases energy. The surface after was relaxed from this path's end, and may not be in its lowest form.", "eV": {"r²SCAN+rVV10": -0.26, "HSE06-D3(BJ)": -0.26, "rev-vdW-DF2": -0.2, "RPBE": -0.09, "ωB97M-V": -0.26, "r²SCAN+rVV10 on a finer k-mesh": -0.26}, "agreement": "The slab's 4 methods with dispersion agree on the sign, and span 0.06 eV, or 23% of r²SCAN+rVV10's value. RPBE, without dispersion, has the same sign as r²SCAN+rVV10.", "zero_point_term_to_add_eV": {"r²SCAN+rVV10": 0.01}}, {"quantity": "reaction energy before anything leaves", "definition": "The energy of the path's end less that of the reactants apart.", "eV": {"r²SCAN+rVV10": -0.59, "HSE06-D3(BJ)": -0.49, "rev-vdW-DF2": -0.27, "RPBE": 0.97, "ωB97M-V": -0.61, "r²SCAN+rVV10 on a finer k-mesh": -0.59}, "agreement": "The slab's 4 methods with dispersion agree on the sign, and span 0.34 eV, or 58% of r²SCAN+rVV10's value. RPBE, without dispersion, has the opposite sign to r²SCAN+rVV10.", "zero_point_term_to_add_eV": {"r²SCAN+rVV10": 0.05}}, {"quantity": "desorption energy of what leaves", "definition": "The energy of the products apart less that of the path's end. It includes the surface's relaxation afterwards, and no barrier to it was searched for.", "eV": {"r²SCAN+rVV10": 0.33, "HSE06-D3(BJ)": 0.23, "rev-vdW-DF2": 0.07, "RPBE": -1.06, "ωB97M-V": 0.35, "r²SCAN+rVV10 on a finer k-mesh": 0.33}, "agreement": "The slab's 4 methods with dispersion agree on the sign, and span 0.28 eV, or 85% of r²SCAN+rVV10's value. RPBE, without dispersion, has the opposite sign to r²SCAN+rVV10.", "zero_point_term_to_add_eV": {"r²SCAN+rVV10": -0.04}}, {"quantity": "energy of the deepest bound state that a separate search found", "definition": "From the reactants apart. The potential proposed it, and DFT relaxed it. The way into it wasn't calculated. In it the exchange is done, and the molecule that is to leave is still adsorbed. It has the bonds Hf13–F174 2.23, Hf13–Cl198 2.35, F174–Si196 1.67, Si196–Cl197 2.03, Si196–C199 1.83 and Si196–C203 1.83 Å.", "eV": {"r²SCAN+rVV10": -1.02, "HSE06-D3(BJ)": -0.96, "rev-vdW-DF2": -0.75, "RPBE": 0.12, "ωB97M-V": -1.02, "r²SCAN+rVV10 on a finer k-mesh": -1.02}, "agreement": "The slab's 4 methods with dispersion agree on the sign, and span 0.27 eV, or 26% of r²SCAN+rVV10's value. RPBE, without dispersion, has the opposite sign to r²SCAN+rVV10."}, {"quantity": "rise from that state", "definition": "The energy of the leaving gas and the surface after the step, less that state's. It is the leaving molecule's desorption (with any later settling of the surface), after the exchange, from the most strongly bound state that a separate search found. It matters only if the molecule reaches that state. The other values count from the path's own states.", "eV": {"r²SCAN+rVV10": 0.75, "HSE06-D3(BJ)": 0.71, "rev-vdW-DF2": 0.56, "RPBE": -0.22, "ωB97M-V": 0.76, "r²SCAN+rVV10 on a finer k-mesh": 0.75}, "agreement": "The slab's 4 methods with dispersion span 0.20 eV, or 27% of r²SCAN+rVV10's value. RPBE, without dispersion, has the opposite sign to r²SCAN+rVV10."}], "rate_constants": {"about": "log₁₀ of rates in s⁻¹ over one saddle at one site, by harmonic transition-state theory. Each takes its method's energies, and r²SCAN+rVV10's quantum vibrations of the atoms that the zero-point terms cover, with those under 50 cm⁻¹ raised to that. The spread is that of the methods with dispersion. It isn't the whole error, since tunnelling, other paths, anharmonic motion and the other atoms' entropy are left out. None is given where a barrier is too low for the theory, or from a molecule that the method binds by under 3kT. They haven't been checked against measurements, and aren't rates of growth or etching.", "tables": [{"of": "From the gas over the saddle. It's for a free site and an ideal gas at 1 Torr, and holds while adsorbed molecules mostly desorb again. None is given where they would mostly fill the site.", "rates": [{"celsius": 150, "log10_per_second": {"r²SCAN+rVV10": 0.2, "HSE06-D3(BJ)": -1.0, "rev-vdW-DF2": -2.9, "RPBE": -18.4, "ωB97M-V": 0.2}, "spread_in_decades": 3.1}, {"celsius": 250, "log10_per_second": {"r²SCAN+rVV10": 0.1, "HSE06-D3(BJ)": -0.9, "rev-vdW-DF2": -2.5, "RPBE": -15.0, "ωB97M-V": 0.1}, "spread_in_decades": 2.6}, {"celsius": 350, "log10_per_second": {"r²SCAN+rVV10": 0.0, "HSE06-D3(BJ)": -0.8, "rev-vdW-DF2": -2.2, "RPBE": -12.7, "ωB97M-V": 0.0}, "spread_in_decades": 2.2}]}, {"of": "From the path's start over the saddle. The molecule can desorb instead, so this doesn't rank gases by how readily they react.", "rates": [{"celsius": 150, "log10_per_second": {"r²SCAN+rVV10": 6.0, "HSE06-D3(BJ)": 5.5, "rev-vdW-DF2": 5.9, "RPBE": null, "ωB97M-V": 6.2}, "spread_in_decades": 0.7}, {"celsius": 250, "log10_per_second": {"r²SCAN+rVV10": 7.1, "HSE06-D3(BJ)": 6.8, "rev-vdW-DF2": 7.1, "RPBE": null, "ωB97M-V": 7.3}, "spread_in_decades": 0.5}, {"celsius": 350, "log10_per_second": {"r²SCAN+rVV10": 7.9, "HSE06-D3(BJ)": 7.6, "rev-vdW-DF2": 7.9, "RPBE": null, "ωB97M-V": 8.0}, "spread_in_decades": 0.4}]}, {"of": "Backwards from the path's end over the saddle. The molecule can desorb instead, so this doesn't rank gases by how readily they react.", "rates": [{"celsius": 150, "log10_per_second": {"r²SCAN+rVV10": 7.0, "HSE06-D3(BJ)": 7.0, "rev-vdW-DF2": null, "RPBE": null, "ωB97M-V": 6.7}}, {"celsius": 250, "log10_per_second": {"r²SCAN+rVV10": 8.0, "HSE06-D3(BJ)": 8.0, "rev-vdW-DF2": null, "RPBE": null, "ωB97M-V": 7.8}}, {"celsius": 350, "log10_per_second": {"r²SCAN+rVV10": 8.7, "HSE06-D3(BJ)": 8.6, "rev-vdW-DF2": null, "RPBE": null, "ωB97M-V": 8.5}}]}]}, "states": {"about": "All of these are r²SCAN+rVV10's, unless a key names another method. An atom's number is its place in the cell, and a bonded neighbour is any atom within about 1.3 times the sum of the covalent radii, which at a saddle can be a mere contact. Energies count from the surface before the step, with any arriving gas far away. An imaginary wavenumber is from DFT's curvature along a direction that the optimiser's model gave, so its size is a lower limit. A slab's gap and edges are those of the whole thin slab at its k-points, surface states and underside included, so they aren't the material's own. Where a molecule has no bound empty level, its LUMO is a state of its box. The dipole is the whole cell's, and is positive where its positive end is on top.", "in_order": [{"state": "the surface before the step", "is": "a minimum", "lengths_Å": {"F174–Hf13": 1.88}, "bonded_neighbours_Å": {"Hf13": "F174 1.88, F175 1.88, F153 2.07, F76 2.08, F77 2.09, F82 2.13", "F174": "Hf13 1.88"}, "bader_charges_e": {"Hf13": 2.89, "F174": -0.68}, "gap_eV": {"r²SCAN+rVV10": 6.02, "HSE06-D3(BJ)": 7.61}, "band_edges_from_the_vacuum_eV": {"r²SCAN+rVV10": {"highest_filled": -10.51, "lowest_empty": -4.49}, "HSE06-D3(BJ)": {"highest_filled": -11.7, "lowest_empty": -4.09}}, "dipole_e_Å": -0.11}, {"state": "the arriving gas", "is": "a molecule of SiC₂H₆Cl₂", "lengths_Å": {"Si196–Cl198": 2.06}, "bonded_neighbours_Å": {"Si196": "C199 1.85, C203 1.85, Cl197 2.06, Cl198 2.06", "Cl198": "Si196 2.06"}, "bader_charges_e": {"Si196": 2.97, "Cl198": -0.79}, "homo_lumo_gap_eV": {"r²SCAN+rVV10": 7.34, "HSE06-D3(BJ)": 7.61}}, {"state": "the path's start", "is": "a minimum", "energy_eV": -0.66, "lengths_Å": {"Cl198–Hf13": 2.71, "Si196–F174": 3.08, "Si196–Cl198": 2.14, "F174–Hf13": 1.9}, "bonded_neighbours_Å": {"Hf13": "F175 1.88, F174 1.90, F77 2.09, F82 2.12, F76 2.13, F153 2.17, Cl198 2.71", "F174": "Hf13 1.90", "Si196": "C203 1.84, C199 1.84, Cl197 2.05, Cl198 2.14", "Cl198": "Si196 2.14, Hf13 2.71"}, "bader_charges_e": {"Hf13": 2.87, "F174": -0.71, "Si196": 2.95, "Cl198": -0.73, "sum over the atoms from the gas": 0.14}, "gap_eV": {"r²SCAN+rVV10": 4.47, "HSE06-D3(BJ)": 5.53}, "dipole_e_Å": 0.63}, {"state": "the saddle", "is": "a saddle", "energy_eV": -0.15, "lengths_Å": {"Cl198–Hf13": 2.54, "Si196–F174": 1.93, "Si196–Cl198": 2.36, "F174–Hf13": 2.04}, "angles_deg": {"Si196–Cl198–Hf13": 92, "F174–Hf13–Cl198": 69, "Cl198–Si196–F174": 75, "Hf13–F174–Si196": 124}, "imaginary_wavenumber_per_cm": 85, "bonded_neighbours_Å": {"Hf13": "F175 1.88, F174 2.04, F77 2.08, F153 2.09, F82 2.10, F76 2.13, Cl198 2.54", "F174": "Si196 1.93, Hf13 2.04", "Si196": "C199 1.84, C203 1.86, F174 1.93, Cl197 2.10, Cl198 2.36", "Cl198": "Si196 2.36, Hf13 2.54"}, "bader_charges_e": {"Hf13": 2.87, "F174": -0.81, "Si196": 2.95, "Cl198": -0.68}, "gap_eV": {"r²SCAN+rVV10": 3.95, "HSE06-D3(BJ)": 5.0}, "dipole_e_Å": 0.5}, {"state": "the path's end", "is": "a minimum", "energy_eV": -0.59, "lengths_Å": {"Cl198–Hf13": 2.39, "Si196–F174": 1.7, "Si196–Cl198": 3.38, "F174–Hf13": 2.14}, "bonded_neighbours_Å": {"Hf13": "F175 1.89, F82 2.05, F174 2.14, F153 2.14, F77 2.15, F76 2.17, Cl198 2.39", "F174": "Si196 1.70, Hf13 2.14", "Si196": "F174 1.70, C199 1.83, C203 1.83, Cl197 2.04", "Cl198": "Hf13 2.39"}, "bader_charges_e": {"Hf13": 2.83, "F174": -0.86, "Si196": 3.03, "Cl198": -0.64}, "gap_eV": {"r²SCAN+rVV10": 4.19, "HSE06-D3(BJ)": 5.3}, "dipole_e_Å": 0.54}, {"state": "the surface after the step", "is": "a minimum", "lengths_Å": {"Cl198–Hf13": 2.31}, "bonded_neighbours_Å": {"Hf13": "F175 1.88, F153 2.06, F76 2.07, F77 2.08, F82 2.12, Cl198 2.31", "Cl198": "Hf13 2.31"}, "bader_charges_e": {"Hf13": 2.81, "Cl198": -0.6}, "gap_eV": {"r²SCAN+rVV10": 4.68, "HSE06-D3(BJ)": 5.77}, "band_edges_from_the_vacuum_eV": {"r²SCAN+rVV10": {"highest_filled": -9.16, "lowest_empty": -4.48}, "HSE06-D3(BJ)": {"highest_filled": -9.85, "lowest_empty": -4.08}}, "dipole_e_Å": -0.1}, {"state": "the leaving gas", "is": "a molecule of SiC₂H₆ClF", "lengths_Å": {"Si196–F174": 1.6}, "bonded_neighbours_Å": {"F174": "Si196 1.60", "Si196": "F174 1.60, C203 1.84, C199 1.84, Cl197 2.06"}, "bader_charges_e": {"F174": -0.87, "Si196": 3.08}, "homo_lumo_gap_eV": {"r²SCAN+rVV10": 7.42, "HSE06-D3(BJ)": 7.71}}]}, "structures": {"about": "Positions in Å of the reacting groups and the atoms that hold them, with the vacuum along +z. The minima and saddles are r²SCAN+rVV10's. The slab is periodic in its plane, so two bonded atoms may be printed a cell apart.", "the path's start": "Hf13 6.31 10.31 19.53; F76 5.41 11.92 18.44; F77 7.38 10.50 17.74; F82 4.83 9.55 18.20; F153 6.90 8.29 19.02; F174 6.75 11.85 20.56; F175 5.11 9.61 20.80; Si196 9.63 11.27 21.50; Cl197 9.67 12.47 19.84; Cl198 8.46 9.54 20.97; C199 8.80 12.14 22.88; H200 8.68 11.47 23.74; H201 9.42 12.98 23.18; H202 7.82 12.51 22.58; C203 11.29 10.56 21.85; H204 11.66 10.00 21.00; H205 11.99 11.37 22.06; H206 11.24 9.91 22.72", "the saddle": "Hf13 6.34 10.26 19.50; F76 5.54 11.98 18.52; F77 7.34 10.39 17.69; F82 4.84 9.56 18.20; F153 6.81 8.26 19.10; F174 7.58 11.79 20.04; F175 4.93 10.38 20.73; Si196 9.03 11.62 21.30; Cl197 10.11 12.58 19.77; Cl198 7.89 9.56 21.38; C199 8.23 12.81 22.45; H200 7.55 12.29 23.13; H201 9.00 13.29 23.05; H202 7.67 13.57 21.91; C203 10.48 10.74 22.07; H204 10.92 10.02 21.38; H205 11.25 11.49 22.31; H206 10.19 10.22 22.98", "the path's end": "Hf13 6.14 10.23 19.54; F76 5.67 12.07 18.51; F77 7.26 10.39 17.72; F82 4.78 9.49 18.21; F153 6.85 8.28 19.00; F174 7.85 11.39 20.06; F175 4.55 10.82 20.37; Si196 9.07 11.60 21.23; Cl197 10.39 12.60 20.04; Cl198 6.64 9.29 21.68; C199 8.31 12.71 22.46; H200 7.51 12.20 23.00; H201 9.06 13.04 23.18; H202 7.90 13.59 21.97; C203 9.85 10.02 21.73; H204 9.93 9.35 20.87; H205 10.87 10.25 22.06; H206 9.31 9.52 22.53", "the deeper bound state": "Hf13 6.35 10.31 19.52; F76 5.59 12.00 18.49; F77 7.27 10.37 17.64; F82 4.85 9.57 18.19; F153 6.93 8.32 19.08; F174 6.86 9.21 21.39; F175 4.86 10.63 20.63; Si196 8.03 8.68 22.46; Cl197 7.12 7.09 23.36; Cl198 8.11 11.69 20.25; C199 9.46 8.14 21.45; H200 10.29 7.87 22.10; H201 9.20 7.26 20.86; H202 9.79 8.94 20.78; C203 8.27 10.06 23.64; H204 8.73 10.92 23.14; H205 7.32 10.37 24.07; H206 8.92 9.75 24.46"}, "run_times": ["search for a molecule's low forms with the learned potential OrbMol-v2, 2 runs (11 atoms): 19 s each on 8 vCPUs (AMD EPYC).", "search for the step's paths with the learned potential PET-MAD and D3(BJ) (206 atoms): 10,411 s on 16 vCPUs (Intel Xeon).", "r²SCAN+rVV10 relaxation, with the learned potential PET-MAD choosing the steps, 12 runs (195 to 206 atoms): 155 to 1,008 s each on 16 vCPUs (AMD EPYC, Intel Xeon).", "r²SCAN+rVV10 single point, with a search for lower electronic states, 15 runs (195 to 206 atoms): 213 to 768 s each on 16 vCPUs (AMD EPYC, Intel Xeon, Intel Xeon 6975P-C).", "r²SCAN+rVV10 relaxation of a molecule in the DFT code, with the learned potential PET-MAD choosing the steps, 3 runs (11 atoms): 19 to 47 s each on 8 vCPUs (AMD EPYC).", "r²SCAN+rVV10 single point of a molecule in the DFT code, with a search for lower electronic states, 9 runs (11 atoms): 28 to 137 s each on 8 vCPUs (AMD EPYC, AMD EPYC 9755, Intel Xeon).", "r²SCAN+rVV10 search for saddles and their ends in the DFT code, with the learned potential PET-MAD choosing the steps (206 atoms): 4,159 s on 16 vCPUs (AMD EPYC).", "rev-vdW-DF2 single point of a molecule in the DFT code, with a search for lower electronic states, 4 runs (11 atoms): 26 to 114 s each on 8 vCPUs (AMD EPYC, Intel Xeon).", "RPBE single point of a molecule in the DFT code, with a search for lower electronic states, 4 runs (11 atoms): 14 to 32 s each on 8 vCPUs (AMD EPYC, AMD EPYC 9755).", "HSE06-D3(BJ) single point of a molecule in the DFT code, with a search for lower electronic states, 4 runs (11 atoms): 33 to 114 s each on 8 vCPUs (AMD EPYC, Intel Xeon).", "ωB97M-V single point of a molecule in the DFT code, with a search for lower electronic states, 2 runs (11 atoms): 112 to 229 s each on 8 vCPUs (AMD EPYC, AMD EPYC 9755).", "rev-vdW-DF2 single point, with a search for lower electronic states, 4 runs (195 to 206 atoms): 122 to 170 s each on 16 vCPUs (AMD EPYC, Intel Xeon).", "RPBE single point, with a search for lower electronic states, 4 runs (195 to 206 atoms): 140 to 411 s each on 16 vCPUs (Intel Xeon).", "HSE06-D3(BJ) single point, with a search for lower electronic states, 3 runs (195 atoms): 29 to 31 s each on one H200.", "ωB97M-V single point, with a search for lower electronic states, 3 runs (195 atoms): 92 to 128 s each on one H200.", "r²SCAN+rVV10 single point, with a search for lower electronic states, 4 runs (195 to 206 atoms): 416 to 1,685 s each on 32 vCPUs (AMD EPYC, Intel Xeon).", "rev-vdW-DF2 single points on 4 structures in the DFT code, with a search for lower electronic states (206 atoms): 1,636 s on 16 vCPUs (Intel Xeon).", "RPBE single points on 4 structures in the DFT code, with a search for lower electronic states (206 atoms): 1,200 s on 16 vCPUs (Intel Xeon).", "HSE06-D3(BJ) single points on 4 structures in the DFT code, with a search for lower electronic states (206 atoms): 151 s on one H100.", "ωB97M-V single points on 4 structures in the DFT code, with a search for lower electronic states (206 atoms): 500 s on one H100.", "r²SCAN+rVV10 single points on 4 structures in the DFT code, with a search for lower electronic states (206 atoms): 2,111 s on 32 vCPUs (AMD EPYC).", "r²SCAN+rVV10 force constants by finite differences in the DFT code, 5 runs (195 to 206 atoms): 798 to 7,216 s each on 16 vCPUs (AMD EPYC, AMD EPYC 9755, Intel Xeon).", "r²SCAN+rVV10 force constants by finite differences in the DFT code, 2 runs (11 atoms): 260 to 474 s each on 8 vCPUs (AMD EPYC, AMD EPYC 9755).", "search for bound states with the learned potential PET-MAD and D3(BJ) (206 atoms): 613 s on 16 vCPUs (AMD EPYC).", "HSE06-D3(BJ) single point, with a search for lower electronic states (206 atoms): 39 s on one H100.", "ωB97M-V single point, with a search for lower electronic states (206 atoms): 122 s on one H100.", "search for low forms with the learned potential PET-MAD and D3(BJ) (195 atoms): 2,137 s on 16 vCPUs (AMD EPYC).", "r²SCAN+rVV10 relaxation of a molecule in the DFT code, with the learned potential OrbMol-v2 choosing the steps, 2 runs (11 atoms): 19 to 20 s each on 16 vCPUs (AMD EPYC).", "a run of the DFT code that needed more memory, 2 runs (11 atoms): 52 to 53 s each on 8 vCPUs (AMD EPYC).", "ωB97M-V single point of a molecule in the DFT code, with a search for lower electronic states, 2 runs (11 atoms): 19 to 21 s each on one H200."]}